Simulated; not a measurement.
{"formula": "Au7P10I", "space_group": "P-31m", "property": "Mössbauer parameters", "of": {"nucleus": "197Au"}, "method": {"name": "r²SCAN", "program": "dft", "known_error": "Those of linear gold(I) were 11 to 38% too small, and those of square-planar gold(III) up to 1.9 mm/s off, most of all where the measured one is near zero."}, "notes": ["Spin–orbit coupling is left out, which can move the gradients at and beside Au and I. In our tests it moved some heavy elements' by next to nothing, and Bi's in Bi₂Se₃ by over half.", "The line was fitted to shifts from −1.47 to +2.45 mm/s, so one outside that range may be further off.", "The remaining notes are on the crystal's structure and ground state.", "With spin–orbit coupling a gap in r²SCAN is usually too narrow, so it needn't be nearer the real one than the gap without."], "caution": "The crystal's structure or ground state is in some doubt; see the notes after the results.", "values": {"sites": {"Au1": {"isomer_shift_mm_per_s": null, "quadrupole_splitting_mm_per_s": -5.71, "Vzz_1e21_V_per_m2": -53.9, "asymmetry": 0, "Vzz_axis": "along c (towards a neighbouring P)"}, "Au2": {"isomer_shift_mm_per_s": null, "quadrupole_splitting_mm_per_s": 4.67, "Vzz_1e21_V_per_m2": 44.0, "asymmetry": 0, "Vzz_axis": "along c"}, "Au3": {"isomer_shift_mm_per_s": null, "quadrupole_splitting_mm_per_s": -5.61, "Vzz_1e21_V_per_m2": -52.8, "asymmetry": 0.1, "Vzz_axis": "towards a neighbouring P"}}}, "structure": {"cell": {"a": 6.236, "c": 11.148}, "sites": [["Au", "2c", "1/3", "2/3", 0], ["Au", "2e", 0, 0, 0.2782], ["Au", "3g", 0.5, 0, 0.5], ["P", "4h", "1/3", "2/3", 0.2079], ["P", "6k", 0.375, 0, 0.301], ["I", "1a", 0, 0, 0]], "relaxed_in": "r²SCAN", "starting_structure": "a measured one from the Crystallography Open Database"}, "ground_state": {"method": "r²SCAN", "program": "dft", "energy_above_hull_meV_per_atom": 0, "magnetic_order": "none"}, "notes_on_the_results": {"notes": ["The parameters are for atoms at rest. Velocities are for the γ ray of 77.3 keV. The splitting has the sign of eQVzz, for the ground level's tabulated quadrupole moment Q of +547 mb (Stone, IAEA, INDC(NDS)-0833, 2021). A site's number counts its element's sites in the structure's order.", "At Au1 the isomer shift comes out as +2.64 mm/s.", "At Au2 the isomer shift comes out as +1.87 mm/s.", "At Au3 the isomer shift comes out as +2.93 mm/s.", "By Löwdin's projections in the DFT code, Au1's d orbitals hold 9.69 electrons, and dxy + dx²−y² − (dxz + dyz)/2 − dz² is +0.21, with z along the axis of Vzz; Au2's d orbitals hold 9.65 electrons, and dxy + dx²−y² − (dxz + dyz)/2 − dz² is −0.12, with z along the axis of Vzz; Au3's d orbitals hold 9.67 electrons, and dxy + dx²−y² − (dxz + dyz)/2 − dz² is +0.21, with z along the axis of Vzz. These counts move charge from anions to cations, so they compare only between sites with like neighbours, and to about 0.03 electron. A positive imbalance makes Vzz more positive, but uneven p orbitals, which aren't counted, often outweigh it.", "The isomer shift is against a source in Pt, from the density at the nucleus by a straight line that is fitted to the measured shifts of 12 sites. It misses those by nearly a fifth of their range, so the shift isn't given as a value.", "The remaining notes are on the crystal's structure and ground state.", "In our tests on compounds of Rh, Ir, Pd, Pt or Au with oxygen or a halogen, so narrow a gap in r²SCAN was typically 45 to 65% narrower than HSE06's, which may itself be too wide."]}, "run_times": {"this_property": ["r²SCAN single point with electric field gradients (18 atoms, 144 k-points): 53 s on 4 vCPUs (Intel Xeon).", "r²SCAN single point (18 atoms, 144 k-points): 33 s on 4 vCPUs (AMD EPYC).", "Together these used 5.7 vCPU-minutes."]}}